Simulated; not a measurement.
{"formula": "Mg3Rh4Al", "space_group": "P4/mmm", "property": "plasma frequency and Fermi velocity", "method": {"name": "r²SCAN", "program": "The DFT code and BoltzTraP2 26.3.1", "known_error": "In our tests on 28 metals, its plasma frequencies missed the measured ones by 13% in the median and were mostly too high, most of all in the magnets Fe and FeSn, at 1.7 and 2.6 times the measured."}, "notes": ["BoltzTraP2 interpolated the bands from 180 irreducible k-points. The sums over the Fermi surface are at 300 K, without spin–orbit coupling. The plasma frequency is Drude's, unscreened. All electrons are taken to have one mean free path λ, which isn't calculated. Correlations that make electrons heavier are left out."], "values": {"plasma_frequency_eV": 6.11, "rms_fermi_velocity_1e5_m_per_s": 7.3, "resistivity_times_mean_free_path_1e-16_ohm_m2": 9.91, "lowest_plasma_frequency_eV": 5.01, "highest_plasma_frequency_eV": 6.6, "resistivity_times_mean_free_path_along_best_axis_1e-16_ohm_m2": 8.45, "resistivity_times_mean_free_path_along_worst_axis_1e-16_ohm_m2": 15.2}, "structure": {"cell": {"a": 3.043, "c": 12.368}, "sites": [["Mg", "1a", 0, 0, 0], ["Mg", "2g", 0, 0, 0.253], ["Rh", "2h", 0.5, 0.5, 0.1272], ["Rh", "2h", 0.5, 0.5, 0.3849], ["Al", "1b", 0, 0, 0.5]], "relaxed_in": "r²SCAN", "starting_structure": "a calculated one from the Alexandria database"}, "ground_state": {"method": "r²SCAN", "program": "dft", "energy_above_hull_meV_per_atom": 8, "magnetic_order": "none"}, "notes_on_the_results": {"notes": ["The plasma frequency is 6.60 eV in the ab plane and 5.01 along c, with a root mean square of 6.11. On their own k-mesh, these sums have 0.38 states per eV and atom at the Fermi level.", "The resistivity times λ is 8.45 × 10⁻¹⁶ Ω m² in the ab plane and 15.2 along c, with a harmonic mean of 9.91.", "The remaining notes are on the crystal's structure and ground state.", "The crystal lies 8 meV per atom above another structure of this formula, one built by analogy with a form of Sc₃Rh₄Al, in space group R-3m."]}, "run_times": {"this_property": ["r²SCAN single point with band energies, 2 runs (8 atoms, 392 k-points): 13 s (bands at 84 k-points) and 18 s (bands at 180 k-points) on 4 vCPUs (AMD EPYC).", "r²SCAN single point with band energies (8 atoms, 392 k-points, bands at 320 k-points): 12 s on 16 vCPUs (AMD EPYC).", "BoltzTraP2, band interpolation and Boltzmann transport, 2 runs (8 atoms, 10 bands): 13 s (180 irreducible k-points) and 15 s (84 irreducible k-points) on 4 vCPUs (AMD EPYC).", "Together these used 7.1 vCPU-minutes."]}}